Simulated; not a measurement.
{"formula": "Cu2(PO4)(OH)", "space_group": "P2_1/c", "property": "electric field gradients and quadrupole couplings", "method": {"name": "r²SCAN+U (U = 3 eV on Cu)", "program": "dft", "known_error": "In our tests on 74 crystals, none a known magnet or with a U, 83 quadrupole couplings lay typically 10% from the measured ones, but small ones can be far off, and in four salts with nearly degenerate d orbitals Fe's Mössbauer splittings were mostly 1.6 to 3 times too large."}, "notes": ["The gradients are for atoms at rest. Vzz is the tensor's principal value of largest size. A coupling is the size of eQVzz/h, for the isotope's tabulated quadrupole moment Q (Stone, IAEA, INDC(NDS)-0833, 2021). A site's number counts its element's sites in the structure's order.", "The gradients are those of the magnetic state, whose order, uneven filling of the orbitals or slight distortion can give a site a gradient or an asymmetry that the structure's symmetry forbids. Where it makes a site's atoms differ, the largest is given. An NQR line leaves out the hyperfine field of that order, which would split it.", "Our tests had no ²H. Where water or a CH₃, NH₃ or NH₄ group turns, a measured coupling is an average, and can be far smaller.", "The remaining notes are on the crystal's structure and ground state.", "In our tests on ten oxides and oxychlorides of divalent Cu, the gap in r²SCAN with a U missed measured ones by 0.4 eV on average, and was from 1.0 too narrow to 0.4 too wide.", "r²SCAN+U can choose the wrong magnetic order, or give one to a crystal that really has none."], "caution": "Some of these results are doubtful; see the notes after them.", "structure": {"cell": {"a": 5.887, "b": 8.387, "c": 9.964, "beta": 126.12}, "sites": [["Cu", "4e", 0.1258, 0.126, 0.1376], ["Cu", "4e", 0.2478, 0.5018, 0.9983], ["H", "4e", 0.4118, 0.2102, 0.4224], ["P", "4e", 0.2395, 0.7483, 0.2333], ["O", "4e", 0.1103, 0.7291, 0.8278], ["O", "4e", 0.1349, 0.5879, 0.1341], ["O", "4e", 0.1379, 0.6161, 0.6027], ["O", "4e", 0.3772, 0.1034, 0.376], ["O", "4e", 0.4406, 0.2493, 0.6454]], "relaxed_in": "r²SCAN+U (U = 3 eV on Cu)", "starting_structure": "a measured one from the Crystallography Open Database"}, "values": {"sites": {"Cu1": {"Vzz_1e21_V_per_m2": 23.6, "asymmetry": 0.36, "Vzz_axis": "towards a neighbouring O", "isotope": "63Cu", "quadrupole_coupling_size_MHz": 125, "highest_NQR_line_MHz": 64.0}, "Cu2": {"Vzz_1e21_V_per_m2": -19.9, "asymmetry": 0.06, "Vzz_axis": "at 86° to its shortest bond (to O)", "isotope": "63Cu", "quadrupole_coupling_size_MHz": 106, "highest_NQR_line_MHz": 52.9}, "H": {"Vzz_1e21_V_per_m2": 3.92, "asymmetry": 0.03, "isotope": "2H", "quadrupole_coupling_size_MHz": 0.271, "highest_NQR_line_MHz": 0.205}, "P": {"Vzz_1e21_V_per_m2": 2.36, "asymmetry": 0.74}, "O1": {"Vzz_1e21_V_per_m2": 9.32, "asymmetry": 0.64, "isotope": "17O", "quadrupole_coupling_size_MHz": 5.77, "highest_NQR_line_MHz": 1.62}, "O2": {"Vzz_1e21_V_per_m2": 8.93, "asymmetry": 0.89, "isotope": "17O", "quadrupole_coupling_size_MHz": 5.53, "highest_NQR_line_MHz": 1.49}, "O3": {"Vzz_1e21_V_per_m2": 9.19, "asymmetry": 0.93, "isotope": "17O", "quadrupole_coupling_size_MHz": 5.69, "highest_NQR_line_MHz": 1.52}, "O4": {"Vzz_1e21_V_per_m2": 8.41, "asymmetry": 0.47, "isotope": "17O", "quadrupole_coupling_size_MHz": 5.2, "highest_NQR_line_MHz": 1.5}, "O5": {"Vzz_1e21_V_per_m2": 8.9, "asymmetry": 0.48, "isotope": "17O", "quadrupole_coupling_size_MHz": 5.51, "highest_NQR_line_MHz": 1.59}}}, "ground_state": {"method": "r²SCAN+U", "program": "dft", "energy_above_hull_meV_per_atom": 0, "magnetic_order": "antiferromagnetic"}, "notes_on_the_results": {"notes": ["By Löwdin's projections, Cu1's d orbitals hold 9.22 electrons, and dxy + dx²−y² − (dxz + dyz)/2 − dz² is +0.71, with z along the axis of Vzz; Cu2's d orbitals hold 9.24 electrons, and dxy + dx²−y² − (dxz + dyz)/2 − dz² is −0.70, with z along the axis of Vzz. These counts move charge from anions to cations, so they compare only between sites with like neighbours, and to about 0.03 electron. A positive imbalance makes Vzz more positive, but uneven p orbitals, which aren't counted, often outweigh it.", "Where the asymmetry is near 1, Vzz's sign and axis say little.", "The remaining notes are on the crystal's structure and ground state.", "The crystal's relaxation began in space group Pnnm with 36 atoms in the primitive cell, and didn't keep that symmetry.", "The electrons with a U may settle in several states, and this is the lowest that a search found in this cell."]}, "run_times": {"this_property": ["r²SCAN+U single point with electric field gradients (72 atoms, 64 k-points, spin-polarised): 4.7 min on 16 vCPUs (AMD EPYC).", "r²SCAN+U single point (72 atoms, 64 k-points, spin-polarised): 6.6 min on 16 vCPUs (AMD EPYC).", "Together these used 3.0 vCPU-hours."]}}